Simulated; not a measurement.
{"formula": "ScP3O9", "space_group": "Cc", "property": "electric field gradients and quadrupole couplings", "method": {"name": "r²SCAN", "program": "dft", "known_error": "In our tests on 74 crystals, 83 quadrupole couplings of various elements lay typically 10% from the measured ones, and within 25% four times in five, though small ones can be far off."}, "notes": ["The gradients are for atoms at rest. Vzz is the tensor's principal value of largest size. A coupling is the size of eQVzz/h, for the isotope's tabulated quadrupole moment Q (Stone, IAEA, INDC(NDS)-0833, 2021). A site's number counts its element's sites in the structure's order.", "The remaining notes are on the crystal's structure and ground state.", "The gap in r²SCAN is typically 20 to 30% too narrow, by our tests."], "structure": {"cell": {"a": 13.586, "b": 19.591, "c": 9.725, "beta": 127.08}, "sites": [["Sc", "4a", 0, 0.0776, 0], ["Sc", "4a", 0.0018, 0.4105, 0.0005], ["Sc", "4a", 0.4828, 0.2566, 0.9633], ["P", "4a", 0.1369, 0.1952, 0.3073], ["P", "4a", 0.1372, 0.1364, 0.8193], ["P", "4a", 0.1474, 0.4715, 0.8343], ["P", "4a", 0.2252, 0.3585, 0.7035], ["P", "4a", 0.2547, 0.3102, 0.2576], ["P", "4a", 0.2642, 0.0246, 0.776], ["P", "4a", 0.3432, 0.1371, 0.6508], ["P", "4a", 0.349, 0.1998, 0.1482], ["P", "4a", 0.3552, 0.469, 0.6674], ["O", "4a", 0.0312, 0.2185, 0.3036], ["O", "4a", 0.0449, 0.1048, 0.8358], ["O", "4a", 0.0551, 0.4612, 0.8678], ["O", "4a", 0.0905, 0.1692, 0.6523], ["O", "4a", 0.1068, 0.161, 0.1493], ["O", "4a", 0.1253, 0.4724, 0.2157], ["O", "4a", 0.1305, 0.3108, 0.57], ["O", "4a", 0.1342, 0.3329, 0.0977], ["O", "4a", 0.1459, 0.0072, 0.133], ["O", "4a", 0.1607, 0.4009, 0.7679], ["O", "4a", 0.2161, 0.1443, 0.4644], ["O", "4a", 0.2159, 0.1906, 0.9692], ["O", "4a", 0.2326, 0.2558, 0.3594], ["O", "4a", 0.2414, 0.0819, 0.8702], ["O", "4a", 0.2517, 0.4121, 0.6056], ["O", "4a", 0.281, 0.4775, 0.0143], ["O", "4a", 0.3237, 0.0637, 0.6995], ["O", "4a", 0.3301, 0.2707, 0.2066], ["O", "4a", 0.3407, 0.3626, 0.3836], ["O", "4a", 0.3435, 0.3301, 0.8555], ["O", "4a", 0.3534, 0.1892, 0.7702], ["O", "4a", 0.3619, 0.02, 0.4164], ["O", "4a", 0.3753, 0.1457, 0.2737], ["O", "4a", 0.3881, 0.4996, 0.3296], ["O", "4a", 0.4423, 0.2114, 0.1171], ["O", "4a", 0.4462, 0.1334, 0.6371], ["O", "4a", 0.4595, 0.4425, 0.6715]], "relaxed_in": "r²SCAN", "starting_structure": "a calculated one from the Materials Project"}, "values": {"sites": {"Sc1": {"Vzz_1e21_V_per_m2": 1.29, "asymmetry": 0.49, "Vzz_axis": "at 83° to its shortest bond (to O)", "isotope": "45Sc", "quadrupole_coupling_size_MHz": 6.88, "highest_NQR_line_MHz": 1.44}, "Sc2": {"Vzz_1e21_V_per_m2": 1.35, "asymmetry": 0.65, "Vzz_axis": "towards a neighbouring O", "isotope": "45Sc", "quadrupole_coupling_size_MHz": 7.17, "highest_NQR_line_MHz": 1.47}, "Sc3": {"Vzz_1e21_V_per_m2": -0.74, "asymmetry": 0.64, "Vzz_axis": "at 23° to its shortest bond (to O)", "isotope": "45Sc", "quadrupole_coupling_size_MHz": 3.95, "highest_NQR_line_MHz": 0.811}, "P1": {"Vzz_1e21_V_per_m2": -7.02, "asymmetry": 0.63}, "P2": {"Vzz_1e21_V_per_m2": -6.88, "asymmetry": 0.65}, "P3": {"Vzz_1e21_V_per_m2": -6.88, "asymmetry": 0.55}, "P4": {"Vzz_1e21_V_per_m2": -6.83, "asymmetry": 0.77}, "P5": {"Vzz_1e21_V_per_m2": -6.9, "asymmetry": 0.75}, "P6": {"Vzz_1e21_V_per_m2": -6.7, "asymmetry": 0.79}, "P7": {"Vzz_1e21_V_per_m2": -6.82, "asymmetry": 0.55}, "P8": {"Vzz_1e21_V_per_m2": -6.81, "asymmetry": 0.59}, "P9": {"Vzz_1e21_V_per_m2": -6.76, "asymmetry": 0.69}, "O1": {"Vzz_1e21_V_per_m2": 8.94, "asymmetry": 0.06, "isotope": "17O", "quadrupole_coupling_size_MHz": 5.54, "highest_NQR_line_MHz": 1.66}, "O2": {"Vzz_1e21_V_per_m2": 9.09, "asymmetry": 0.04, "isotope": "17O", "quadrupole_coupling_size_MHz": 5.63, "highest_NQR_line_MHz": 1.69}, "O3": {"Vzz_1e21_V_per_m2": 9.0, "asymmetry": 0.05, "isotope": "17O", "quadrupole_coupling_size_MHz": 5.57, "highest_NQR_line_MHz": 1.67}, "O4": {"Vzz_1e21_V_per_m2": 9.23, "asymmetry": 0.27, "isotope": "17O", "quadrupole_coupling_size_MHz": 5.71, "highest_NQR_line_MHz": 1.69}, "O5": {"Vzz_1e21_V_per_m2": 8.72, "asymmetry": 0.23, "isotope": "17O", "quadrupole_coupling_size_MHz": 5.4, "highest_NQR_line_MHz": 1.6}, "O6": {"Vzz_1e21_V_per_m2": 9.26, "asymmetry": 0.1, "isotope": "17O", "quadrupole_coupling_size_MHz": 5.73, "highest_NQR_line_MHz": 1.72}, "O7": {"Vzz_1e21_V_per_m2": 9.16, "asymmetry": 0.08, "isotope": "17O", "quadrupole_coupling_size_MHz": 5.67, "highest_NQR_line_MHz": 1.7}, "O8": {"Vzz_1e21_V_per_m2": 8.88, "asymmetry": 0.06, "isotope": "17O", "quadrupole_coupling_size_MHz": 5.49, "highest_NQR_line_MHz": 1.65}, "O9": {"Vzz_1e21_V_per_m2": 9.15, "asymmetry": 0.03, "isotope": "17O", "quadrupole_coupling_size_MHz": 5.66, "highest_NQR_line_MHz": 1.7}, "O10": {"Vzz_1e21_V_per_m2": 14.9, "asymmetry": 0.22, "isotope": "17O", "quadrupole_coupling_size_MHz": 9.22, "highest_NQR_line_MHz": 2.74}, "O11": {"Vzz_1e21_V_per_m2": 14.5, "asymmetry": 0.34, "isotope": "17O", "quadrupole_coupling_size_MHz": 9.0, "highest_NQR_line_MHz": 2.64}, "O12": {"Vzz_1e21_V_per_m2": 14.6, "asymmetry": 0.37, "isotope": "17O", "quadrupole_coupling_size_MHz": 9.03, "highest_NQR_line_MHz": 2.64}, "O13": {"Vzz_1e21_V_per_m2": 14.2, "asymmetry": 0.33, "isotope": "17O", "quadrupole_coupling_size_MHz": 8.79, "highest_NQR_line_MHz": 2.58}, "O14": {"Vzz_1e21_V_per_m2": 14.0, "asymmetry": 0.35, "isotope": "17O", "quadrupole_coupling_size_MHz": 8.68, "highest_NQR_line_MHz": 2.55}, "O15": {"Vzz_1e21_V_per_m2": 13.9, "asymmetry": 0.35, "isotope": "17O", "quadrupole_coupling_size_MHz": 8.62, "highest_NQR_line_MHz": 2.53}, "O16": {"Vzz_1e21_V_per_m2": 14.3, "asymmetry": 0.4, "isotope": "17O", "quadrupole_coupling_size_MHz": 8.87, "highest_NQR_line_MHz": 2.58}, "O17": {"Vzz_1e21_V_per_m2": 14.7, "asymmetry": 0.27, "isotope": "17O", "quadrupole_coupling_size_MHz": 9.11, "highest_NQR_line_MHz": 2.7}, "O18": {"Vzz_1e21_V_per_m2": 14.5, "asymmetry": 0.28, "isotope": "17O", "quadrupole_coupling_size_MHz": 8.95, "highest_NQR_line_MHz": 2.65}, "O19": {"Vzz_1e21_V_per_m2": 9.2, "asymmetry": 0.13, "isotope": "17O", "quadrupole_coupling_size_MHz": 5.7, "highest_NQR_line_MHz": 1.7}, "O20": {"Vzz_1e21_V_per_m2": 8.91, "asymmetry": 0.08, "isotope": "17O", "quadrupole_coupling_size_MHz": 5.52, "highest_NQR_line_MHz": 1.65}, "O21": {"Vzz_1e21_V_per_m2": 8.86, "asymmetry": 0.09, "isotope": "17O", "quadrupole_coupling_size_MHz": 5.49, "highest_NQR_line_MHz": 1.64}, "O22": {"Vzz_1e21_V_per_m2": 9.06, "asymmetry": 0.1, "isotope": "17O", "quadrupole_coupling_size_MHz": 5.61, "highest_NQR_line_MHz": 1.68}, "O23": {"Vzz_1e21_V_per_m2": 9.14, "asymmetry": 0.11, "isotope": "17O", "quadrupole_coupling_size_MHz": 5.66, "highest_NQR_line_MHz": 1.69}, "O24": {"Vzz_1e21_V_per_m2": 8.79, "asymmetry": 0.29, "isotope": "17O", "quadrupole_coupling_size_MHz": 5.44, "highest_NQR_line_MHz": 1.61}, "O25": {"Vzz_1e21_V_per_m2": 9.0, "asymmetry": 0.04, "isotope": "17O", "quadrupole_coupling_size_MHz": 5.57, "highest_NQR_line_MHz": 1.67}, "O26": {"Vzz_1e21_V_per_m2": 8.89, "asymmetry": 0.12, "isotope": "17O", "quadrupole_coupling_size_MHz": 5.5, "highest_NQR_line_MHz": 1.65}, "O27": {"Vzz_1e21_V_per_m2": 8.97, "asymmetry": 0.13, "isotope": "17O", "quadrupole_coupling_size_MHz": 5.55, "highest_NQR_line_MHz": 1.66}}}, "ground_state": {"method": "r²SCAN", "program": "dft", "energy_above_hull_meV_per_atom": 0, "magnetic_order": "none"}, "run_times": {"this_property": ["r²SCAN single point with electric field gradients (78 atoms, 40 k-points): 75 s on 16 vCPUs (AMD EPYC)."]}}